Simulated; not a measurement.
{"material": "amorphous Y₀.₉Si₀.₁O₁.₅₅ on GaSb", "family": "amorphous insulators on silicon, germanium and other cubic channels", "design": {"channel": "GaSb", "host": "Y", "guest": "Si", "share": 0.1, "nitrogen": 0}, "what": "one periodic stack of amorphous Y₀.₉Si₀.₁O₁.₅₅ and GaSb(001), with two interfaces", "formula": "Ga48Y54O105Sb40Si6", "method": "A stack is periodic, with two abrupt interfaces on GaSb(001), and has no native oxide, interlayer, hydrogen or fixed charge. Both of the channel's faces end in Ga. The insulator has just enough extra anions to take the electrons of the faces' cut bonds. The insulator was melted and quenched between the faces by the learned potential PET-MAD, with every mass set to 25 u, under restraints that keep the channel whole, its back bonds free of anions, the anions apart and the film unpolarised. Then r²SCAN relaxed it for up to about eight steps at one k-point, with the channel's inner planes held, and lined up the two sides by the potentials at their atoms. The insulator's edges are medians over 6 cells of the glass alone, which PET-MAD quenched and r²SCAN relaxed. They are from PBE0 with 1/ε∞ of exact exchange, in one snapshot of PET-MAD's zero-point and 300 K vibrations. The channel's edges are HSE06's at r²SCAN's lattice, with the valence edge raised as spin–orbit coupling raises r²SCAN's. The code is our DFT code, but for the channel's lattice and spin–orbit shift and the glass's ε∞, which are VASP's.", "check_against_measurements": {"summary": "This method failed its check, against internal photoemission from one group on 12 channels and photoemission from seven groups on silicon. Between channels, a change in the insulator's conduction edge over the channel's valence edge was 0.68 eV off (root mean square), where 0.5 was allowed and predicting no change gives 0.70. A change of insulator was 0.69 eV off for electrons, against 0.64, and 0.87 for holes, against 0.92. Without silica, both were about twice as far off as predicting no change. Against internal photoemission, the conduction edges of insulators other than silica lay 0.5 eV too low on silicon, on average, and 0.5 eV too high on germanium. Barriers for holes were 0.7 eV too high on average, and Al₂O₃'s and HfO₂'s on silicon 0.9 to 2.3 eV too high. Nine of the alloy channels weren't compared, SiGe among them. The channel's gap, which the barrier for electrons subtracts, is unchecked, as are the density, the permittivity and the bonds.", "properties": {}}, "caveats": ["The potential feels no long-range field, and it sets where the ions near the interface end up, and so the interface's dipole. Melting eight pairs again in r²SCAN moved their mean barriers by up to 0.7 eV, and the standard errors leave that out.", "A stack has a gap if r²SCAN gives it over 0.3 eV at its one k-point. The others are averaged in, and the mean is unsound if they are the majority.", "By our own rule, a cell is partly crystallised if its cations' strongest Bragg peak is over half a perfect crystal's. Glassy ones have 0.15 to 0.4 of it, and some lie between.", "The hybrid's gaps of these glasses can miss those of real films by about 2 eV either way. Silica's is 9.9 eV against a measured 8.9 (Afanas'ev and Stesmans, 2000)."], "this_stack": {"electron_barrier_ev": 2.388, "hole_barrier_ev": 3.116, "r2scan_gap_at_one_k_point_ev": 1.081}, "mean_of_all_stacks": {"electron_barrier_ev": 2.394, "hole_barrier_ev": 3.114, "percent_with_a_gap": 100.0}, "partly_crystallised": false, "strongest_bragg_peak_of_the_cations": 0.203, "mean_atom_of_the_channel_faces": {"bonds_to_insulator_anions": 2.0, "bonds_to_insulator_cations": 0.0, "bonds_along_the_face": 0.0, "share_with_under_four_bonds": 0.0}, "largest_force_left_ev_angstrom": 0.439, "quench_ps": 13.8, "structure_from_learned_potential": {"lattice_angstrom": [[12.272, 0.0, 0.0], [0.0, 12.272, 0.0], [0.0, 0.0, 33.561]], "sites_fractional": [["Ga", 0.0444, 0.0533, 0.4557], ["Ga", 0.229, 0.2475, 0.4607], ["Ga", 0.965, 0.4685, 0.4492], ["Ga", 0.3046, 0.7828, 0.4637], ["Ga", 0.4907, 0.9955, 0.4561], ["Ga", 0.7641, 0.2736, 0.4582], ["Ga", 0.5268, 0.5214, 0.4617], ["Ga", 0.7396, 0.7058, 0.461], ["Sb", 0.1271, 0.3775, 0.4105], ["Sb", 0.3709, 0.1323, 0.4129], ["Sb", 0.1403, 0.8825, 0.4175], ["Sb", 0.3811, 0.6264, 0.4159], ["Sb", 0.6248, 0.3794, 0.4107], ["Sb", 0.8783, 0.1321, 0.4135], ["Sb", 0.6394, 0.8761, 0.4174], ["Sb", 0.8726, 0.6239, 0.4072], ["Ga", 0.001, 0.2512, 0.3655], ["Ga", 0.2514, 0.0005, 0.3659], ["Ga", 0.008, 0.7598, 0.3677], ["Ga", 0.254, 0.5069, 0.3669], ["Ga", 0.5002, 0.2527, 0.366], ["Ga", 0.7535, 0.0019, 0.3677], ["Ga", 0.5053, 0.7535, 0.369], ["Ga", 0.7474, 0.4985, 0.3634], ["Sb", 0.125, 0.125, 0.32], ["Sb", 0.375, 0.375, 0.32], ["Sb", 0.125, 0.625, 0.32], ["Sb", 0.375, 0.875, 0.32], ["Sb", 0.625, 0.125, 0.32], ["Sb", 0.875, 0.375, 0.32], ["Sb", 0.625, 0.625, 0.32], ["Sb", 0.875, 0.875, 0.32], ["Ga", 0.0, 0.0, 0.2742], ["Ga", 0.25, 0.25, 0.2742], ["Ga", 0.0, 0.5, 0.2742], ["Ga", 0.25, 0.75, 0.2742], ["Ga", 0.5, 0.0, 0.2742], ["Ga", 0.75, 0.25, 0.2742], ["Ga", 0.5, 0.5, 0.2742], ["Ga", 0.75, 0.75, 0.2742], ["Sb", 0.125, 0.375, 0.2285], ["Sb", 0.375, 0.125, 0.2285], ["Sb", 0.125, 0.875, 0.2285], ["Sb", 0.375, 0.625, 0.2285], ["Sb", 0.625, 0.375, 0.2285], ["Sb", 0.875, 0.125, 0.2285], ["Sb", 0.625, 0.875, 0.2285], ["Sb", 0.875, 0.625, 0.2285], ["Ga", 0.0, 0.25, 0.1828], ["Ga", 0.25, 0.0, 0.1828], ["Ga", 0.0, 0.75, 0.1828], ["Ga", 0.25, 0.5, 0.1828], ["Ga", 0.5, 0.25, 0.1828], ["Ga", 0.75, 0.0, 0.1828], ["Ga", 0.5, 0.75, 0.1828], ["Ga", 0.75, 0.5, 0.1828], ["Sb", 0.125, 0.125, 0.1371], ["Sb", 0.375, 0.375, 0.1371], ["Sb", 0.125, 0.625, 0.1371], ["Sb", 0.375, 0.875, 0.1371], ["Sb", 0.625, 0.125, 0.1371], ["Sb", 0.875, 0.375, 0.1371], ["Sb", 0.625, 0.625, 0.1371], ["Sb", 0.875, 0.875, 0.1371], ["Ga", 0.0056, 0.9947, 0.091], ["Ga", 0.2489, 0.2502, 0.0912], ["Ga", 0.9966, 0.4996, 0.0895], ["Ga", 0.2466, 0.7543, 0.0907], ["Ga", 0.5011, 0.995, 0.0889], ["Ga", 0.7497, 0.2515, 0.0894], ["Ga", 0.5089, 0.4922, 0.0906], ["Ga", 0.7456, 0.7503, 0.0915], ["Sb", 0.1114, 0.3599, 0.0446], ["Sb", 0.3747, 0.1277, 0.0436], ["Sb", 0.1318, 0.881, 0.039], ["Sb", 0.3706, 0.6161, 0.051], ["Sb", 0.6364, 0.3811, 0.0385], ["Sb", 0.8721, 0.1123, 0.0477], ["Sb", 0.6099, 0.8529, 0.0423], ["Sb", 0.8619, 0.625, 0.0438], ["Ga", 0.0019, 0.2122, 0.9975], ["Ga", 0.2259, 0.0488, 0.9932], ["Ga", 0.971, 0.7686, 0.0019], ["Ga", 0.2684, 0.4656, 0.0098], ["Ga", 0.4833, 0.2698, 0.998], ["Ga", 0.7645, 0.9631, 0.0067], ["Ga", 0.4841, 0.7094, 0.994], ["Ga", 0.7189, 0.5481, 0.9866], ["O", 0.4021, 0.8895, 0.4785], ["Y", 0.1956, 0.9924, 0.6971], ["O", 0.526, 0.4582, 0.8053], ["O", 0.4882, 0.6179, 0.5596], ["Y", 0.2032, 0.6895, 0.9399], ["O", 0.5511, 0.0288, 0.6563], ["Y", 0.3803, 0.8006, 0.6552], ["O", 0.7014, 0.137, 0.9], ["O", 0.3785, 0.8178, 0.5901], ["Y", 0.832, 0.113, 0.8541], ["O", 0.514, 0.4296, 0.5035], ["O", 0.3092, 0.0018, 0.8698], ["Y", 0.8008, 0.236, 0.7652], ["Y", 0.2671, 0.2742, 0.6132], ["O", 0.9355, 0.1988, 0.8082], ["O", 0.6085, 0.6415, 0.4769], ["O", 0.9631, 0.5467, 0.8395], ["O", 0.2711, 0.7432, 0.5148], ["Y", 0.6904, 0.8074, 0.8553], ["Y", 0.9146, 0.5902, 0.7004], ["O", 0.1263, 0.5816, 0.8966], ["Y", 0.7313, 0.5655, 0.6237], ["Si", 0.9274, 0.2862, 0.9138], ["Y", 0.2305, 0.5203, 0.6817], ["Y", 0.3882, 0.9412, 0.5438], ["Si", 0.2624, 0.4061, 0.5348], ["Y", 0.0506, 0.0959, 0.7701], ["Si", 0.8106, 0.3065, 0.662], ["O", 0.133, 0.6215, 0.5817], ["O", 0.0313, 0.7987, 0.5349], ["O", 0.2298, 0.5237, 0.9614], ["Y", 0.8963, 0.6832, 0.8107], ["Y", 0.361, 0.3738, 0.8329], ["Y", 0.6942, 0.5057, 0.7816], ["O", 0.2926, 0.6488, 0.6429], ["O", 0.9096, 0.2768, 0.9608], ["Y", 0.5395, 0.3843, 0.6862], ["Y", 0.8758, 0.7716, 0.5737], ["O", 0.8316, 0.3937, 0.7885], ["O", 0.574, 0.4895, 0.6361], ["Y", 0.9144, 0.8606, 0.919], ["O", 0.2533, 0.5249, 0.5159], ["O", 0.0592, 0.5623, 0.6596], ["O", 0.7062, 0.4545, 0.5668], ["O", 0.5168, 0.0677, 0.5043], ["O", 0.7741, 0.852, 0.7409], ["O", 0.3852, 0.7517, 0.9549], ["O", 0.8978, 0.5888, 0.585], ["Y", 0.9246, 0.8976, 0.6948], ["O", 0.0236, 0.9757, 0.5776], ["Y", 0.476, 0.4598, 0.9403], ["O", 0.6651, 0.0416, 0.7539], ["Y", 0.5048, 0.1508, 0.6124], ["O", 0.2048, 0.8815, 0.6433], ["Y", 0.4185, 0.8729, 0.765], ["O", 0.8801, 0.2407, 0.6274], ["O", 0.3618, 0.2527, 0.7831], ["O", 0.6928, 0.2219, 0.5032], ["O", 0.7903, 0.9256, 0.5739], ["O", 0.2688, 0.8575, 0.7949], ["O", 0.3629, 0.4714, 0.8913], ["O", 0.9986, 0.9866, 0.5007], ["O", 0.0152, 0.7233, 0.9491], ["Y", 0.546, 0.1765, 0.789], ["O", 0.3465, 0.5659, 0.8174], ["O", 0.3501, 0.0912, 0.5853], ["Y", 0.0974, 0.7324, 0.6383], ["O", 0.2443, 0.6162, 0.7369], ["O", 0.1578, 0.3695, 0.6492], ["Y", 0.4191, 0.5618, 0.7568], ["Y", 0.1176, 0.6483, 0.5179], ["O", 0.5953, 0.5311, 0.7267], ["Y", 0.1952, 0.411, 0.9088], ["O", 0.0207, 0.0398, 0.6636], ["O", 0.0965, 0.2404, 0.7293], ["O", 0.8087, 0.5436, 0.9447], ["O", 0.5748, 0.5972, 0.9725], ["O", 0.7016, 0.2025, 0.8211], ["Y", 0.8411, 0.5087, 0.5291], ["O", 0.0705, 0.9345, 0.7374], ["O", 0.9216, 0.3697, 0.5596], ["O", 0.6858, 0.0314, 0.9681], ["O", 0.5358, 0.9999, 0.9105], ["O", 0.1108, 0.1735, 0.482], ["Y", 0.161, 0.8787, 0.8455], ["O", 0.6896, 0.6465, 0.8251], ["O", 0.1687, 0.4128, 0.8375], ["Y", 0.1755, 0.5936, 0.8354], ["Y", 0.7514, 0.2724, 0.5722], ["O", 0.8302, 0.3109, 0.8808], ["Y", 0.1815, 0.0242, 0.6038], ["O", 0.7714, 0.9397, 0.8152], ["O", 0.0094, 0.3893, 0.9033], ["O", 0.0498, 0.9393, 0.8943], ["O", 0.6183, 0.2542, 0.7343], ["O", 0.8726, 0.876, 0.9826], ["O", 0.1286, 0.0568, 0.8266], ["O", 0.1969, 0.9552, 0.5397], ["Y", 0.3232, 0.6535, 0.5724], ["Y", 0.6509, 0.8945, 0.623], ["O", 0.7802, 0.6656, 0.6746], ["O", 0.3431, 0.4123, 0.5741], ["O", 0.4262, 0.2774, 0.648], ["O", 0.365, 0.4236, 0.7127], ["O", 0.8544, 0.3869, 0.474], ["O", 0.3121, 0.8595, 0.7133], ["Y", 0.3028, 0.0917, 0.8116], ["O", 0.1486, 0.3656, 0.5557], ["Y", 0.0453, 0.2171, 0.6666], ["Y", 0.6733, 0.1053, 0.691], ["Y", 0.4096, 0.1456, 0.9079], ["O", 0.7011, 0.7255, 0.5944], ["O", 0.5141, 0.2716, 0.941], ["Y", 0.2744, 0.2483, 0.7229], ["O", 0.1092, 0.1322, 0.9709], ["O", 0.8402, 0.4364, 0.6607], ["O", 0.9472, 0.8193, 0.6317], ["O", 0.6752, 0.107, 0.591], ["Y", 0.9409, 0.5802, 0.907], ["O", 0.8615, 0.7389, 0.8748], ["O", 0.0224, 0.7382, 0.7053], ["Y", 0.1593, 0.7715, 0.7495], ["O", 0.7848, 0.7046, 0.5142], ["O", 0.5586, 0.7909, 0.6687], ["Y", 0.9712, 0.3699, 0.8322], ["O", 0.2422, 0.087, 0.7501], ["O", 0.5482, 0.2716, 0.565], ["O", 0.1026, 0.1846, 0.5982], ["O", 0.2523, 0.7676, 0.8842], ["O", 0.9774, 0.1733, 0.8947], ["Si", 0.6636, 0.0246, 0.9214], ["O", 0.5722, 0.9024, 0.5559], ["O", 0.8525, 0.2446, 0.7019], ["O", 0.3066, 0.3072, 0.5042], ["O", 0.6824, 0.2761, 0.6533], ["O", 0.5886, 0.4646, 0.8908], ["Y", 0.5131, 0.5891, 0.8522], ["O", 0.4807, 0.2322, 0.8537], ["Y", 0.6071, 0.7301, 0.5402], ["O", 0.3756, 0.3757, 0.9877], ["Y", 0.1441, 0.0935, 0.9026], ["Si", 0.7689, 0.9648, 0.7668], ["O", 0.4586, 0.0257, 0.7929], ["O", 0.0737, 0.7369, 0.8081], ["O", 0.5234, 0.7685, 0.8695], ["Y", 0.5243, 0.4498, 0.5745], ["O", 0.864, 0.1434, 0.5512], ["O", 0.2582, 0.2388, 0.8911], ["Y", 0.509, 0.2533, 0.5047], ["Y", 0.0363, 0.4728, 0.6013], ["Si", 0.0668, 0.9267, 0.5355], ["O", 0.9943, 0.5463, 0.4944], ["O", 0.8733, 0.0408, 0.753], ["Y", 0.6521, 0.7136, 0.7166], ["Y", 0.4018, 0.8663, 0.9027], ["O", 0.5059, 0.7213, 0.7592], ["O", 0.2282, 0.1481, 0.6649], ["O", 0.2927, 0.0319, 0.9447], ["Y", 0.8849, 0.0457, 0.6093], ["O", 0.7805, 0.9831, 0.6612], ["Y", 0.6968, 0.0351, 0.5347], ["Y", 0.0203, 0.2275, 0.5424], ["O", 0.7494, 0.9354, 0.9003], ["O", 0.8264, 0.6147, 0.7565], ["Y", 0.6402, 0.2975, 0.8794]]}, "structure_after_r2scan": {"lattice_angstrom": [[12.272, 0.0, 0.0], [0.0, 12.272, 0.0], [0.0, 0.0, 33.561]], "sites_fractional": [["Ga", 0.0443, 0.0563, 0.4563], ["Ga", 0.2297, 0.2511, 0.4611], ["Ga", 0.9655, 0.4695, 0.4503], ["Ga", 0.3032, 0.7873, 0.4626], ["Ga", 0.4902, 0.9973, 0.4559], ["Ga", 0.7621, 0.2738, 0.4577], ["Ga", 0.5246, 0.5195, 0.4614], ["Ga", 0.7375, 0.7072, 0.4602], ["Sb", 0.1271, 0.3801, 0.411], ["Sb", 0.3705, 0.1345, 0.4132], ["Sb", 0.1389, 0.8858, 0.418], ["Sb", 0.3807, 0.6282, 0.4162], ["Sb", 0.6235, 0.3801, 0.4103], ["Sb", 0.8787, 0.1329, 0.4138], ["Sb", 0.6385, 0.8768, 0.4176], ["Sb", 0.8736, 0.6246, 0.4077], ["Ga", 0.0018, 0.2524, 0.3656], ["Ga", 0.252, 0.0014, 0.3659], ["Ga", 0.0079, 0.7601, 0.3678], ["Ga", 0.2551, 0.5083, 0.3668], ["Ga", 0.5002, 0.253, 0.3657], ["Ga", 0.7544, 0.002, 0.3676], ["Ga", 0.5049, 0.7528, 0.3687], ["Ga", 0.7487, 0.4993, 0.3635], ["Sb", 0.125, 0.125, 0.32], ["Sb", 0.375, 0.375, 0.32], ["Sb", 0.125, 0.625, 0.32], ["Sb", 0.375, 0.875, 0.32], ["Sb", 0.625, 0.125, 0.32], ["Sb", 0.875, 0.375, 0.32], ["Sb", 0.625, 0.625, 0.32], ["Sb", 0.875, 0.875, 0.32], ["Ga", 0.0, 0.0, 0.2742], ["Ga", 0.25, 0.25, 0.2742], ["Ga", 0.0, 0.5, 0.2742], ["Ga", 0.25, 0.75, 0.2742], ["Ga", 0.5, 0.0, 0.2742], ["Ga", 0.75, 0.25, 0.2742], ["Ga", 0.5, 0.5, 0.2742], ["Ga", 0.75, 0.75, 0.2742], ["Sb", 0.125, 0.375, 0.2285], ["Sb", 0.375, 0.125, 0.2285], ["Sb", 0.125, 0.875, 0.2285], ["Sb", 0.375, 0.625, 0.2285], ["Sb", 0.625, 0.375, 0.2285], ["Sb", 0.875, 0.125, 0.2285], ["Sb", 0.625, 0.875, 0.2285], ["Sb", 0.875, 0.625, 0.2285], ["Ga", 0.0, 0.25, 0.1828], ["Ga", 0.25, 0.0, 0.1828], ["Ga", 0.0, 0.75, 0.1828], ["Ga", 0.25, 0.5, 0.1828], ["Ga", 0.5, 0.25, 0.1828], ["Ga", 0.75, 0.0, 0.1828], ["Ga", 0.5, 0.75, 0.1828], ["Ga", 0.75, 0.5, 0.1828], ["Sb", 0.125, 0.125, 0.1371], ["Sb", 0.375, 0.375, 0.1371], ["Sb", 0.125, 0.625, 0.1371], ["Sb", 0.375, 0.875, 0.1371], ["Sb", 0.625, 0.125, 0.1371], ["Sb", 0.875, 0.375, 0.1371], ["Sb", 0.625, 0.625, 0.1371], ["Sb", 0.875, 0.875, 0.1371], ["Ga", 0.0044, 0.9963, 0.0909], ["Ga", 0.2459, 0.2524, 0.0909], ["Ga", 0.9932, 0.5029, 0.0894], ["Ga", 0.2428, 0.7595, 0.0909], ["Ga", 0.5001, 0.9949, 0.0889], ["Ga", 0.7496, 0.2526, 0.0895], ["Ga", 0.5076, 0.493, 0.0903], ["Ga", 0.7441, 0.7518, 0.0912], ["Sb", 0.1062, 0.3624, 0.044], ["Sb", 0.3689, 0.1251, 0.0446], ["Sb", 0.1293, 0.885, 0.0383], ["Sb", 0.3658, 0.6204, 0.0528], ["Sb", 0.6342, 0.3782, 0.039], ["Sb", 0.8703, 0.1134, 0.0477], ["Sb", 0.6083, 0.8548, 0.0414], ["Sb", 0.858, 0.6254, 0.0433], ["Ga", 0.9976, 0.2142, 0.997], ["Ga", 0.2237, 0.0553, 0.9913], ["Ga", 0.9675, 0.7726, 0.0025], ["Ga", 0.2642, 0.4713, 0.011], ["Ga", 0.4753, 0.2681, 0.0014], ["Ga", 0.7628, 0.9668, 0.0058], ["Ga", 0.4789, 0.7088, 0.9953], ["Ga", 0.7092, 0.5445, 0.9876], ["O", 0.4014, 0.892, 0.4781], ["Y", 0.1885, 0.983, 0.6994], ["O", 0.5793, 0.426, 0.8178], ["O", 0.4857, 0.6192, 0.5602], ["Y", 0.2011, 0.6838, 0.9395], ["O", 0.5503, 0.0247, 0.6552], ["Y", 0.3761, 0.7992, 0.6547], ["O", 0.6749, 0.141, 0.8957], ["O", 0.3708, 0.8221, 0.5902], ["Y", 0.8127, 0.1025, 0.8522], ["O", 0.5107, 0.43, 0.504], ["O", 0.3179, 0.9791, 0.8666], ["Y", 0.806, 0.2272, 0.7632], ["Y", 0.2671, 0.2642, 0.6147], ["O", 0.9349, 0.1866, 0.8098], ["O", 0.6111, 0.6355, 0.4772], ["O", 0.9251, 0.5286, 0.8488], ["O", 0.2729, 0.7448, 0.5138], ["Y", 0.6985, 0.8054, 0.8549], ["Y", 0.9188, 0.5805, 0.6983], ["O", 0.1179, 0.5746, 0.8972], ["Y", 0.7289, 0.5646, 0.6228], ["Si", 0.9246, 0.2522, 0.9119], ["Y", 0.2356, 0.5117, 0.6792], ["Y", 0.3858, 0.9427, 0.5431], ["Si", 0.2595, 0.4046, 0.5371], ["Y", 0.0478, 0.0832, 0.772], ["Si", 0.8092, 0.3019, 0.6597], ["O", 0.1249, 0.6294, 0.5785], ["O", 0.0277, 0.802, 0.5289], ["O", 0.2471, 0.5185, 0.9585], ["Y", 0.9042, 0.668, 0.8138], ["Y", 0.3629, 0.3644, 0.8322], ["Y", 0.7095, 0.5003, 0.7799], ["O", 0.2905, 0.647, 0.6408], ["O", 0.9063, 0.2717, 0.9586], ["Y", 0.5398, 0.3788, 0.686], ["Y", 0.8769, 0.77, 0.5713], ["O", 0.8421, 0.3834, 0.7854], ["O", 0.5722, 0.4872, 0.6366], ["Y", 0.9241, 0.8803, 0.9192], ["O", 0.251, 0.5247, 0.519], ["O", 0.0623, 0.5455, 0.655], ["O", 0.7016, 0.4536, 0.5668], ["O", 0.5162, 0.0684, 0.5044], ["O", 0.7719, 0.8458, 0.7382], ["O", 0.3814, 0.7509, 0.9554], ["O", 0.8892, 0.5866, 0.5828], ["Y", 0.9211, 0.886, 0.6926], ["O", 0.023, 0.9623, 0.5792], ["Y", 0.4588, 0.4577, 0.9427], ["O", 0.6549, 0.0293, 0.7505], ["Y", 0.5054, 0.1482, 0.6118], ["O", 0.2005, 0.8753, 0.6448], ["Y", 0.4109, 0.8721, 0.7659], ["O", 0.8816, 0.2373, 0.6258], ["O", 0.3632, 0.2543, 0.7793], ["O", 0.6922, 0.2232, 0.5035], ["O", 0.7892, 0.9226, 0.572], ["O", 0.2775, 0.8045, 0.7973], ["O", 0.3592, 0.4657, 0.8887], ["O", 0.9989, 0.0028, 0.5038], ["O", 0.0148, 0.7283, 0.9504], ["Y", 0.5432, 0.1734, 0.7851], ["O", 0.3804, 0.548, 0.814], ["O", 0.3478, 0.0912, 0.5861], ["Y", 0.0975, 0.7253, 0.6376], ["O", 0.2453, 0.6071, 0.7341], ["O", 0.1806, 0.3429, 0.6631], ["Y", 0.4188, 0.5695, 0.7516], ["Y", 0.1174, 0.6524, 0.514], ["O", 0.596, 0.5296, 0.7293], ["Y", 0.1903, 0.4086, 0.9038], ["O", 0.0162, 0.0304, 0.6646], ["O", 0.0893, 0.2199, 0.73], ["O", 0.8025, 0.5507, 0.9468], ["O", 0.5661, 0.5948, 0.9748], ["O", 0.6992, 0.1964, 0.8157], ["Y", 0.8299, 0.5086, 0.5262], ["O", 0.0646, 0.9198, 0.7406], ["O", 0.9146, 0.3667, 0.557], ["O", 0.6936, 0.0384, 0.9656], ["O", 0.5352, 0.9868, 0.9131], ["O", 0.1108, 0.1779, 0.4817], ["Y", 0.1772, 0.8735, 0.8462], ["O", 0.7011, 0.6444, 0.8235], ["O", 0.1765, 0.4255, 0.8368], ["Y", 0.2148, 0.6054, 0.8386], ["Y", 0.7493, 0.2709, 0.571], ["O", 0.8335, 0.2919, 0.8787], ["Y", 0.1809, 0.017, 0.6051], ["O", 0.7639, 0.9356, 0.8124], ["O", 0.0312, 0.324, 0.8972], ["O", 0.0815, 0.9227, 0.8994], ["O", 0.6222, 0.2487, 0.7312], ["O", 0.872, 0.8804, 0.9816], ["O", 0.1313, 0.0455, 0.8286], ["O", 0.1956, 0.9564, 0.5394], ["Y", 0.3197, 0.6562, 0.5709], ["Y", 0.6482, 0.8922, 0.6203], ["O", 0.7804, 0.6577, 0.6756], ["O", 0.3388, 0.4082, 0.5769], ["O", 0.4252, 0.2672, 0.6503], ["O", 0.3742, 0.4271, 0.7111], ["O", 0.8492, 0.3903, 0.4725], ["O", 0.3051, 0.8516, 0.7147], ["Y", 0.302, 0.1034, 0.8148], ["O", 0.1449, 0.3634, 0.5575], ["Y", 0.0408, 0.2072, 0.6671], ["Y", 0.6743, 0.1, 0.6892], ["Y", 0.4175, 0.1396, 0.9062], ["O", 0.7006, 0.7241, 0.5932], ["O", 0.4833, 0.2676, 0.945], ["Y", 0.2684, 0.2413, 0.7192], ["O", 0.1058, 0.1365, 0.9703], ["O", 0.836, 0.432, 0.6595], ["O", 0.9438, 0.8072, 0.6311], ["O", 0.6748, 0.1031, 0.59], ["Y", 0.9306, 0.5967, 0.9099], ["O", 0.8679, 0.7497, 0.8766], ["O", 0.0275, 0.7268, 0.702], ["Y", 0.1555, 0.756, 0.7499], ["O", 0.784, 0.7028, 0.5136], ["O", 0.5558, 0.7867, 0.6654], ["Y", 0.9689, 0.3632, 0.8323], ["O", 0.2399, 0.0784, 0.7527], ["O", 0.5456, 0.2712, 0.565], ["O", 0.1006, 0.1795, 0.5995], ["O", 0.2635, 0.7436, 0.8824], ["O", 0.9469, 0.1224, 0.9006], ["Si", 0.6612, 0.0275, 0.9199], ["O", 0.5697, 0.9003, 0.5553], ["O", 0.8507, 0.2382, 0.6993], ["O", 0.3045, 0.3077, 0.506], ["O", 0.6818, 0.2715, 0.6501], ["O", 0.5878, 0.4612, 0.8987], ["Y", 0.5366, 0.5743, 0.8533], ["O", 0.4813, 0.2273, 0.8507], ["Y", 0.6057, 0.7283, 0.5391], ["O", 0.3831, 0.3878, 0.9983], ["Y", 0.1407, 0.0934, 0.9011], ["Si", 0.7621, 0.9586, 0.7639], ["O", 0.4495, 0.0266, 0.7933], ["O", 0.0808, 0.7117, 0.8106], ["O", 0.5368, 0.7549, 0.871], ["Y", 0.5208, 0.4496, 0.5746], ["O", 0.8625, 0.14, 0.551], ["O", 0.2659, 0.2235, 0.8772], ["Y", 0.5082, 0.2538, 0.5045], ["Y", 0.0262, 0.4789, 0.5942], ["Si", 0.0657, 0.928, 0.535], ["O", 0.9939, 0.54, 0.4977], ["O", 0.8653, 0.0376, 0.7514], ["Y", 0.6478, 0.716, 0.7138], ["Y", 0.4128, 0.8508, 0.9013], ["O", 0.5047, 0.7285, 0.7544], ["O", 0.228, 0.1288, 0.6646], ["O", 0.2882, 0.0501, 0.942], ["Y", 0.8827, 0.0415, 0.6078], ["O", 0.7795, 0.9762, 0.6592], ["Y", 0.6959, 0.0338, 0.5333], ["Y", 0.0176, 0.2234, 0.5421], ["O", 0.7523, 0.9466, 0.8967], ["O", 0.8528, 0.601, 0.7577], ["Y", 0.6398, 0.3104, 0.8692]]}, "definitions": "The barrier for holes is the channel's valence edge less the insulator's, and that for electrons is the insulator's conduction edge less the channel's. By our own rule, the glass's valence edge passes over one filled level for every 20 anions, which in oxides usually puts it 0.2 to 0.7 eV under the highest, and with nitrogen can put it further. Its conduction edge passes over up to as many empty levels that are spread over fewer than ten atoms.", "run_times": ["r²SCAN and HSE06 on the channel's crystal in our DFT code (8 atoms): 64 s on 16 vCPUs (AMD EPYC).", "melt, quench and vibrations of the glass with PET-MAD, 6 runs (102 atoms): 940 to 2,115 s each on 4 vCPUs (AMD EPYC, Intel Xeon).", "r²SCAN relaxation of the glass in our DFT code, 6 runs (102 atoms): 167 to 469 s each on 16 vCPUs (AMD EPYC, Intel Xeon).", "levels of the glass in our DFT code, once with HSE06 and twice with dielectric-dependent PBE0, 6 runs (102 atoms): 212 to 444 s each on 16 vCPUs (AMD EPYC, Intel Xeon).", "melt and quench of the insulator on the channel with PET-MAD, 10 runs (253 atoms): 1,223 to 1,869 s each on 16 vCPUs (AMD EPYC).", "r²SCAN relaxation of the stack in our DFT code, 10 runs (253 atoms): 307 to 991 s each on 16 vCPUs (AMD EPYC, Intel Xeon)."]}